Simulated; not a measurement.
{"formula": "SrSeO4", "space_group": "Cmce", "property": "orbital make-up of the electronic states", "method": {"name": "r²SCAN, with Löwdin's projections of the states", "program": "our DFT code", "known_error": "In our tests on 61 crystals, our DFT code and VASP agreed within 0.05 eV on a centre and 1 point on a share nine times in ten, but another choice of orbitals often changes a share by 10 to 60% of itself, and typically moves a centre by 0.1 eV, or by 0.3 for an early metal's d and 0.7 for a metal's p."}, "notes": ["Our DFT code projects the states on free atoms' orbitals, made orthogonal by Löwdin's method, and our own script averages over energy, so counts and shares are approximate.", "A shell's centre is the mean energy of the middle 80% of its filled states, over all its element's atoms, and its marks are the means around their 10% and 90% points. Its count includes its share of the bonds, so a formally empty shell has one too.", "What a shell has below the lowest energy that is counted, as in the 2s bands of N, O and F, is left out, so its count can be short.", "Energies are from the valence-band top, and states are counted down to −12 eV. A shell may have gaps between its marks, so its centre is a mean and needn't be a level. Weight in a distant band can pull a mark far out, and the centre too.", "The shares of the highest filled and the lowest empty state are means over any states that are degenerate with them. Those within 0.3 eV can differ, since a flatter band nearby can outweigh that state.", "The empty d shell of Sr is projected on for the shares, and not for the counts.", "The d shell of Sr is wide enough to take in part of the neighbours' states, so its weight in the filled states can be too high.", "These states are calculated without spin–orbit coupling, which would split Se 4p.", "The remaining notes are on the crystal's structure and ground state.", "The gap in r²SCAN is typically 20 to 30% too narrow, by our tests."], "caution": "Some of these results are doubtful; see the notes after them.", "values": {"filled_shells": {"Se 4p": {"electrons_per_atom": 1.4, "centre_eV": -5.03, "lower_mark_eV": -5.3, "upper_mark_eV": -3.9}, "O 2p": {"electrons_per_atom": 5.0, "centre_eV": -1.87, "lower_mark_eV": -5.3, "upper_mark_eV": -0.3}}, "shares_within_0.3_eV_of_the_valence_band_top_percent": {"O 2p": 98, "Sr 4d": 1, "the rest": 1}, "shares_within_0.3_eV_of_the_conduction_band_bottom_percent": {"O 2p": 29, "Sr 4d": 2, "the rest": 69}, "shares_of_the_highest_filled_state_percent": {"O 2p": 99, "the rest": 1}, "shares_of_the_lowest_empty_state_percent": {"O 2p": 26, "Sr 4d": 2, "the rest": 72}}, "structure": {"cell": {"a": 7.519, "b": 14.977, "c": 6.644}, "sites": [["Sr", "8f", 0, 0.1268, 0.1165], ["Se", "8f", 0, 0.1221, 0.6157], ["O", "8f", 0, 0.039, 0.7771], ["O", "8f", 0, 0.2131, 0.7551], ["O", "16g", 0.1729, 0.1203, 0.464]], "relaxed_in": "r²SCAN", "starting_structure": "a guess, made by putting other elements into another crystal's structure, and relaxing or resizing it with learned potentials"}, "ground_state": {"method": "r²SCAN", "program": "our DFT code", "energy_above_hull_meV_per_atom": 21, "magnetic_order": "none"}, "notes_on_the_results": {"notes": ["The rest of the states lies in shells that aren't named, such as most elements' outer s, or in no orbital, as between the atoms. At the conduction-band bottom it is so large that the named shells are a poor description. Most metals' empty p shells aren't projected on, so their neighbours' counts and shares take in part of that weight.", "The remaining notes are on the crystal's structure and ground state.", "The crystal lies 21 meV per atom above another structure of this formula, a measured one (COD 9014342) in space group P2_1/c."]}, "run_times": {"this_property": ["Our DFT code, r²SCAN single point with density of states, 2 runs (24 atoms, 4×4×4 k-mesh, 9×9×9 k-mesh for the density of states): 40 to 41 s each on 16 vCPUs (AMD EPYC).", "Of these, the runs added for the analysis of the shells (methods run: r²SCAN) used 11 vCPU-minutes.", "Of these, the runs added for the analysis of the band edges (methods run: r²SCAN) used 11 vCPU-minutes.", "A calculation may also rest on runs that weren't added for it."]}}